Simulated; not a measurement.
{"formula": "Ti3Pt", "space_group": "Pm-3n", "property": "a calculation that gave no result", "of": {"calculation": "a slab", "settings": {"faces": 3, "most_electrons": 2100, "hybrid_electrons": 1200, "states": true, "thickness": 12, "hybrid": false}, "face": "(1 1 1)", "cut": "2 of 2"}, "method": {"name": "a slab, for the crystal as relaxed in r²SCAN", "program": "dft"}, "caution": "The crystal's structure or ground state is in some doubt; see the notes after the results.", "structure": {"cell": {"a": 5.034}, "sites": [["Ti", "6c", 0.25, 0, 0.5], ["Pt", "2a", 0, 0, 0]], "relaxed_in": "r²SCAN", "starting_structure": "a measured one from the Crystallography Open Database"}, "ground_state": {"method": "r²SCAN", "program": "dft", "energy_above_hull_meV_per_atom": 0, "magnetic_order": "ferrimagnetic", "kind_of_order_is_decided_in_this_method": false}, "notes_on_the_results": {"notes": ["The slab of (1 1 1) gave no values. A run needed more time or memory than it was given.", "The remaining notes are on the crystal's structure and ground state.", "The magnetic order is undecided, since the lowest states are too close to rank with confidence. DFT often gives a metal weak moments that the real one lacks, so this one's may not be real."]}, "run_times": {"this_calculation": ["The learned potential PET-OMat, first guess at the structure, which DFT may not use (8 atoms): 7 s on 4 vCPUs (Intel Xeon).", "The learned potential PET-OMat, screening and relaxations of candidate slabs, 3 runs (at most 96 atoms): from 36 s (1 face) to 99 s (8 faces) on 16 vCPUs, summing to 3.0 min.", "r²SCAN relaxation in a fixed cell, 3 runs (spin-polarised, cell with vacuum): from 17 min (24 atoms, 64 k-points, 6 steps) to 1.8 h (48 atoms, 36 k-points, 10 steps) on 16 vCPUs, summing to 3.3 h.", "r²SCAN relaxation in a fixed cell (24 atoms, 48 k-points, spin-polarised, cell with vacuum, 5 steps): 24 min on 32 vCPUs (AMD EPYC).", "r²SCAN single point, with its SCF unconverged, 4 runs (spin-polarised, cell with vacuum): from 8.7 min (24 atoms, 121 k-points) to 38 min (48 atoms, 64 k-points) on 16 vCPUs (AMD EPYC), summing to 85 min.", "r²SCAN single point, 4 runs (spin-polarised, cell with vacuum): from 11 min (24 atoms, 88 k-points) to 2.0 h (48 atoms, 64 k-points) on 32 vCPUs, summing to 4.1 h.", "r²SCAN single point, 4 runs (spin-polarised): from 56 s (16 atoms, 832 k-points) to 2.0 min (8 atoms, 1,672 k-points) on 16 vCPUs, summing to 5.6 min.", "r²SCAN relaxation in a fixed cell, with its SCF unconverged, 6 runs (spin-polarised, cell with vacuum): from 15 min (24 atoms, 48 k-points) to 84 min (48 atoms, 32 k-points) on 16 vCPUs, summing to 5.2 h.", "r²SCAN relaxation in a fixed cell, out of memory, 2 runs (spin-polarised, cell with vacuum): 6 s (64 atoms, 18 k-points) and 9 s (48 atoms, 32 k-points) on 32 vCPUs (Intel Xeon).", "r²SCAN relaxation in a fixed cell, unfinished (48 atoms, 24 k-points, spin-polarised, cell with vacuum): 5.0 h on 32 vCPUs (AMD EPYC).", "Together these used 467 vCPU-hours."]}}